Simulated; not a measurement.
{"formula": "FeRh2Ir", "space_group": "I-4m2", "property": "orbital make-up of the electronic states", "method": {"name": "r²SCAN, with Löwdin's projections of the states", "program": "our DFT code", "known_error": "In our tests on 61 crystals, our DFT code and VASP agreed within 0.05 eV on a centre and 1 point on a share nine times in ten, but another choice of orbitals often changes a share by 10 to 60% of itself, and typically moves a centre by 0.1 eV, or by 0.3 for an early metal's d and 0.7 for a metal's p."}, "notes": ["Our DFT code projects the states on free atoms' orbitals, made orthogonal by Löwdin's method, and our own script averages over energy, so counts and shares are approximate.", "A shell's centre is the mean energy of the middle 80% of its filled states, over all its element's atoms, and its marks are the means around their 10% and 90% points. Its count includes its share of the bonds, so a formally empty shell has one too.", "Energies are from the Fermi level, and states are counted down to −12 eV. A shell may have gaps between its marks, so its centre is a mean and needn't be a level. Weight in a distant band can pull a mark far out, and the centre too.", "Densities of states are of both spins, and are converged to about 5%, except beside narrow peaks and in dips. Those at the Fermi level are averaged over about 0.1 eV, so beside a steep edge they take in its tail.", "The rest of the states lies in shells that aren't named, such as most elements' outer s, or in no orbital, as between the atoms. Most metals' empty p shells aren't projected on, so their neighbours' counts and shares take in part of that weight.", "These states are calculated without spin–orbit coupling, which would split Ir 5d.", "The remaining notes are on the crystal's structure and ground state.", "r²SCAN puts the magnetic metals Cr, Fe and Co too low in energy beside many of their compounds, so one that has been made can seem unstable, most of all where that element is among its competing phases.", "r²SCAN can give a metal moments that are too large, or that the real one lacks, and can choose the wrong order."], "caution": "The crystal's structure or ground state is in some doubt; see the notes after the results.", "values": {"filled_shells": {"Fe 3d": {"electrons_per_atom": 6.5, "centre_eV": -3.53, "lower_mark_eV": -5.6, "upper_mark_eV": -0.9}, "Rh 4d": {"electrons_per_atom": 8.2, "centre_eV": -3.15, "lower_mark_eV": -5.7, "upper_mark_eV": -0.8}, "Ir 5d": {"electrons_per_atom": 7.9, "centre_eV": -3.35, "lower_mark_eV": -5.8, "upper_mark_eV": -0.7}}, "states_at_the_fermi_level_per_eV_per_atom": 0.71, "mean_states_per_eV_per_atom_in_ranges_from_the_fermi_level": {"−1.5 to 0 eV": 1.19, "−0.3 to 0 eV": 0.81, "0 to 0.3 eV": 0.79, "0 to 1.5 eV": 1.03}, "shares_at_the_fermi_level_percent": {"Rh 4d": 47, "Ir 5d": 25, "Fe 3d": 19, "the rest": 9}, "states_at_the_fermi_level_per_eV_per_atom_of_its_element": {"Fe 3d": 0.54, "Rh 4d": 0.66, "Ir 5d": 0.72}}, "structure": {"cell": {"a": 3.799, "c": 7.507}, "sites": [["Fe", "2a", 0, 0, 0], ["Rh", "2b", 0, 0, 0.5], ["Rh", "2c", 0, 0.5, 0.25], ["Ir", "2d", 0, 0.5, 0.75]], "relaxed_in": "r²SCAN", "starting_structure": "a calculated one from the Alexandria database"}, "ground_state": {"method": "r²SCAN", "program": "our DFT code", "energy_above_hull_meV_per_atom": 35, "magnetic_order": "antiferromagnetic"}, "notes_on_the_results": {"notes": ["Within 1.5 eV of the Fermi level the density of states, per eV and atom and averaged over about 0.1 eV, is highest (1.58) at −1.20 eV. Within 1.5 eV of the Fermi level it is lowest (0.71) at the Fermi level.", "The remaining notes are on the crystal's structure and ground state.", "A non-collinear magnetic order, of which none was calculated, is likely to be lower."]}, "run_times": {"this_property": ["Our DFT code, r²SCAN single point with density of states (16 atoms, 300 k-points, 1,805-point k-mesh for the density of states, spin-polarised): 3.5 min on 16 vCPUs (AMD EPYC)."]}}